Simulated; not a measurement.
{"formula": "NiPdTe4", "space_group": "P2/m", "property": "optical response and colour of a metal", "method": {"name": "r²SCAN+rVV10", "program": "dft", "known_error": "In our tests on 21 metals, its reflectance near 633 nm missed the measured one by 4 percentage points in the median, but by 19 to 28 in copper, TiN and AuAl₂, and in an earlier test by 38 in VN."}, "notes": ["The spectrum is that of independent particles, without local fields or spin–orbit coupling. The free electrons' damping isn't calculated, but taken as 0.1 eV. The transitions between bands are smeared by 0.1 eV, and their lifetimes, which would smooth peaks and dips, are left out.", "A reflectance is a flat surface's at normal incidence, and the colour is that of its mirror reflection in daylight. They and ε are means over polarisations. The film is free-standing and has that mean ε, and the sunlight is AM1.5G. The sphere is far smaller than the wavelength, and a value for a range is a mean over photon energy.", "Local fields would change ε most for light polarised perpendicular to its layers.", "The lowest plasmon is taken as the first energy at which ε₁ rises through zero with an ε₂ under 2, or under 5 if that zero is sharp. The strongest peak of energy loss can lie far higher. Over 8 eV ε₁ often grazes zero, so the plasmon can be many eV wide, and another zero could have counted. Its energy hasn't been tested against measurement."], "structure": {"cell": {"a": 5.211, "b": 3.947, "c": 6.87, "beta": 89.66}, "sites": [["Ni", "1a", 0, 0, 0], ["Pd", "1f", 0, 0.5, 0.5], ["Te", "2m", 0.2599, 0, 0.3183], ["Te", "2n", 0.2521, 0.5, 0.8427]], "relaxed_in": "r²SCAN+rVV10", "starting_structure": "a calculated one from the Alexandria database"}, "values": {"unscreened_plasma_energy_of_free_electrons_eV": 4.74, "least_unscreened_plasma_energy_over_polarisations_eV": 4.38, "polarisation_of_plasmon_and_onset": "in the direction in which the crystal conducts best", "lowest_plasmon_eV": 18.15, "interband_onset_eV": null, "reflectance_percent": {"450 nm": 66, "550 nm": 72, "633 nm": 74, "650 nm": 74}, "permittivity_at_633_nm": {"ε1": -18, "ε2": 21}, "interband_ε2": {"0.5 eV": 91, "0.75 eV": 61, "1 eV": 44, "1.25 eV": 40, "1.5 eV": 36, "2 eV": 20, "3 eV": 7.6, "5 eV": 4.1}, "plasmonic_quality_−ε1/ε2_at_633_nm": 0.85, "colour_CIELAB": {"L*": 88, "a*": -1, "b*": 4, "C*": 5}, "sunlight_absorbed_by_an_opaque_piece_percent": 29, "daylight_through_a_10_nm_film_percent": 23, "width_of_hyperbolic_range_eV": 0.0, "absorption_of_a_small_sphere_in_water_um2_per_um3": {"400 to 700 nm": 18, "700 to 1350 nm": 3.4}, "mean_interband_ε2_from_800_to_2500_nm": 51}, "ground_state": {"method": "r²SCAN+rVV10", "program": "dft", "energy_above_hull_meV_per_atom": 6, "magnetic_order": "none"}, "notes_on_the_results": {"notes": ["The free electrons' plasma energy is 4.74 eV (5.1 along b, 4.7 at 45° from a and 4.4 at 44° from c). The plasmon is given for light polarised in the direction in which the crystal conducts best. That polarisation's ε₁ first rises through zero at 4.80 eV, but with an ε₂ of 4.2 that is too damped to count as a plasmon. With such a loss a zero counts only if its width is under a fifth of its energy, and this one's width is more than that energy. The lowest zero that is sharp, or has little loss, is the plasmon at 18.15 eV.", "Up to 8 eV, the mean ε₂ of the transitions between bands has a local peak of 5.6 at 6.8 eV. For light polarised in the direction in which the crystal conducts best, the ε₂ of the transitions between bands is already over 1 at 0.3 eV, the lowest energy that is looked at, so no onset is given. A clear window, in which it stays under 1 just above the plasmon, is looked for only where the plasmon lies under 5 eV.", "At 633 nm, depending on the polarisation, the reflectance runs from 71 to 76%, a contrast of 5 points.", "The absorption of a small sphere of it in water has no strong, clear peak between 0.5 and 5 eV, but rises to 86 μm² per μm³ by 5 eV. The sphere's plasmon needs ε₁ near −3.5 and a small ε₂.", "From 4.63 eV to 7.04 eV, ε₁ is negative for one polarisation and positive for another, and that is the widest of several such stretches. But to count as hyperbolic it has to be larger in size than ε₂ in both, and no such range is 0.05 eV wide. Within that stretch it comes nearest at 5.55 eV, where ε is −1.1 + 3.7i nearly perpendicular to the bc plane and 1.3 + 4.2i along b."]}, "run_times": {"this_property": ["r²SCAN+rVV10 single point with independent-particle optics (6 atoms, 420 k-points, 210-point k-mesh for the optics, 102 bands, k·p interpolation between the k-points): 1.7 min on 4 vCPUs (AMD EPYC)."]}}